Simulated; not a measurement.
{"formula": "Li2LaCeSe4", "space_group": "P2/m", "property": "refractive index and optical absorption", "method": {"name": "r²SCAN+rVV10 by independent particles, moved to HSE06's gap, without excitons, local fields, phonons or spin–orbit coupling", "program": "dft", "known_error": "We have no test on magnets, and in our tests on 54 other crystals with direct gaps over 1.2 eV, it missed the refractive index measured below the gap by 3% on average."}, "notes": ["Spin–orbit coupling, which is left out, splits a partly filled f shell, and may change the gap and this spectrum markedly.", "The onsets share the error of HSE06's gap. We have no test on such magnets, and in our tests on 44 magnetic insulators of 3d metals HSE06 missed the measured gap by 0.7 eV on average.", "Coordinates of k are in the reciprocal axes of the conventional cell.", "The remaining notes are on the crystal's structure and ground state.", "r²SCAN leaves the 4f electron of trivalent Ce at the Fermi level, which can make an insulator a metal. A partly filled 4f shell has several states in r²SCAN, and a calculation can end in one that is up to 0.1 eV per atom above the lowest.", "Beside the open 4f shell of trivalent Ce, Eu or Yb, the gap in r²SCAN+rVV10 usually opens at the 4f levels, and was 4 to 8 times too narrow in our tests on five oxides.", "r²SCAN+rVV10 can choose the wrong magnetic order, or give one to a crystal that really has none."], "caution": "Some of these results are doubtful; see the notes after them.", "structure": {"cell": {"a": 6.904, "b": 4.257, "c": 7.376, "beta": 110.89}, "sites": [["Li", "1a", 0, 0, 0], ["Li", "1f", 0, 0.5, 0.5], ["La", "1e", 0.5, 0.5, 0], ["Ce", "1g", 0.5, 0, 0.5], ["Se", "2m", 0.2385, 0, 0.7435], ["Se", "2n", 0.2393, 0.5, 0.2488]], "relaxed_in": "r²SCAN+rVV10", "starting_structure": "a calculated one from the Alexandria database"}, "values": {"refractive_index_at_long_wavelengths": 2.31, "electronic_permittivity": 5.32, "refractive_index_at_589_nm": 2.41, "refractive_index_at_589_nm_by_polarisation": {"perpendicular to the bc plane": 2.34, "along b": 2.44, "along c": 2.44}, "birefringence_at_long_wavelengths": 0.084, "birefringence_at_589_nm": 0.1, "abbe_number": null, "onset_of_direct_absorption_at_1_per_μm_eV": 2.59, "onset_above_band_gap_eV": 0.24, "onset_of_direct_absorption_at_10_per_μm_eV": 4.39, "direct_absorption_at_589_nm_per_μm": 0, "efficiency_of_an_ideal_solar_cell_0.5_μm_thick_by_direct_absorption_percent": 7.8}, "ground_state": {"method": "r²SCAN+rVV10", "program": "dft", "energy_above_hull_meV_per_atom": 36, "magnetic_order": "ferromagnetic", "kind_of_order_is_decided_in_this_method": false}, "notes_on_the_results": {"notes": ["Every transition is moved up by 1.66 eV, which makes the least direct gap 2.37 eV, as in HSE06. That is also its band gap, to within 0.02 eV.", "The transition across r²SCAN+rVV10's least direct gap, at the zone-boundary point k = (0.5, 0.5, −0.5), is weak: its Kane energy 2|p|²/m is 0.05 eV, as a mean over polarisations. That is summed over the 2 transitions within about 0.03 eV of the lowest. The first transition at that point whose mean Kane energy is 1 eV or more lies 2.09 eV higher.", "Some polarisation reaches 1 per μm at 2.54 eV, but from 3.88 to 4.17 eV none does, and only at 4.23 eV do they all. The first polarisation lies nearly perpendicular to the ab plane and the last at 39° from c, 15° apart. In between, the strongest absorption falls back to 0.29 per μm, at 3.96 eV.", "Up to 9 eV, the mean ε₂, smoothed by 0.1 eV, has peaks of 0.21 at 2.7 eV, 8.1 at 5.2 eV and 12 at 7.7 eV.", "The mean index rises by 0.0970 from 656 to 486 nm, for an Abbe number of 14.5, which doesn't count, since the crystal absorbs at or near those wavelengths.", "Sunlight (AM1.5G) offers 8.1 mA/cm² above the band gap of 2.36 eV, of which a film 500 nm thick on a mirror, with no reflection at its front, absorbs 4.2. With only the radiative loss of a perfect absorber with that gap, a film's efficiency would be 7.8%. That is as uncertain as the absorption near the edge.", "The shift exceeds the gap that it corrects, so the strength of the absorption near the edge is uncertain. Where that absorption is strong, the index is uncertain too, even at long wavelengths. In a magnet one shift for all transitions is crude, and those within an ion's own shell, which colour many such crystals, are missing. r²SCAN+rVV10 misplaces the f levels of La and Ce, so the transitions from or to them are unreliable.", "A weaker band lies below the main absorption, and the onset at 1 per μm may be either's.", "The remaining notes are on the crystal's structure and ground state.", "The magnetic order is undecided, since the lowest states are too close to rank with confidence.", "The gap depends on the order: in r²SCAN+rVV10 and on the same k-points, another state, with opposed spins and no net moment, has a gap that is 0.08 eV wider."]}, "run_times": {"this_property": ["HSE06 single point with band energies (8 atoms, 45 k-points, bands at 8 k-points, spin-polarised): 2.9 min on 16 vCPUs (AMD EPYC).", "r²SCAN+rVV10 single point with independent-particle optics, 2 runs (8 atoms, 210 k-points, spin-polarised): 76 s (1 k-point for the optics, 37 empty bands) and 2.5 min (62 empty bands, k·p interpolation between the k-points) on 16 vCPUs.", "Together these used 1.8 vCPU-hours."]}}